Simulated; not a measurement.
{"formula": "Zr8Ag", "space_group": "I4/mmm", "property": "electric field gradients and quadrupole couplings", "method": {"name": "r²SCAN", "program": "dft", "known_error": "In our tests on 74 crystals, 83 quadrupole couplings of various elements lay typically 10% from the measured ones, and within 25% four times in five, though small ones can be far off."}, "notes": ["The gradients are for atoms at rest. Vzz is the tensor's principal value of largest size. A coupling is the size of eQVzz/h, for the isotope's tabulated quadrupole moment Q (Stone, IAEA, INDC(NDS)-0833, 2021). A site's number counts its element's sites in the structure's order."], "caution": "Some of these results are doubtful; see the notes after them.", "values": {"sites": {"Zr1": {"Vzz_1e21_V_per_m2": 1.81, "asymmetry": 0.86, "Vzz_axis": "at right angles to c", "isotope": "91Zr", "quadrupole_coupling_size_MHz": 7.71, "highest_NQR_line_MHz": 2.09}, "Zr2": {"Vzz_1e21_V_per_m2": 3.4, "asymmetry": 0.56, "Vzz_axis": "at right angles to c", "isotope": "91Zr", "quadrupole_coupling_size_MHz": 14.5, "highest_NQR_line_MHz": 4.11}, "Ag": {"Vzz_1e21_V_per_m2": 8.07, "asymmetry": 0.0}}}, "structure": {"cell": {"a": 11.021, "c": 3.311}, "sites": [["Zr", "8h", 0.3359, 0.3359, 0], ["Zr", "8i", 0.3337, 0, 0], ["Ag", "2a", 0, 0, 0]], "relaxed_in": "r²SCAN", "starting_structure": "a calculated one from the Alexandria database"}, "ground_state": {"method": "r²SCAN", "program": "dft", "energy_above_hull_meV_per_atom": 114, "magnetic_order": "none"}, "notes_on_the_results": {"notes": ["At Zr1, a coarser mesh of k-points changes the gradient by 5%.", "At Ag, a coarser mesh of k-points may change the gradient by up to a quarter, or by 0.04 × 10²¹ V/m² where it is small.", "Where the asymmetry is near 1, Vzz's sign and axis say little.", "The remaining notes are on the crystal's structure and ground state.", "In the search of magnetic orders, one start lost its moments as it relaxed, and ended about 14 meV per atom below the ground state that is given, in another structure. So the crystal has a lower form."]}, "run_times": {"this_property": ["r²SCAN single point with electric field gradients (9 atoms, 2,187 k-points): 15 s on 16 vCPUs (AMD EPYC).", "r²SCAN single point with electric field gradients (9 atoms, 1,029 k-points): 34 s on 4 vCPUs (AMD EPYC).", "Together these used 6.3 vCPU-minutes."]}}